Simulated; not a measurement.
{"formula": "SrSiO3", "space_group": "P-1", "property": "elastic stiffness", "method": {"name": "r²SCAN, from the stresses under strains of about 1% with the atoms relaxed, at 0 K", "program": "dft", "known_error": "In our tests of r²SCAN on semiconductors and insulators without moments, the bulk modulus was typically 6% from the measured one (167 crystals), and the shear modulus 4%, mostly too high (57)."}, "notes": ["The constants are the independent ones, in Voigt's notation, with x along a and y in the plane of a and b.", "The first three moduli are a polycrystal's, as Hill's means of Reuss's and Voigt's bounds, and they give the sound speeds and the Debye temperature. The hydrostatic bulk modulus is a single crystal's, in the limit of zero pressure. The minimum conductivity is Cahill's estimate of what vibrations alone would carry in the same solid fully disordered, at high temperature, and isn't the crystal's.", "An elastically stable crystal can still have unstable vibrations.", "The remaining notes are on the crystal's structure and ground state.", "A real form can lie above another if it is made at high pressure or temperature. DFT can also misrank two forms, as r²SCAN puts rutile above anatase, and hcp Co above bcc.", "The gap in r²SCAN is typically 20 to 30% too narrow, by our tests."], "caution": "The crystal's structure or ground state is in some doubt; see the notes after the results.", "structure": {"cell": {"a": 6.944, "b": 6.957, "c": 9.706, "alpha": 69.55, "beta": 83.26, "gamma": 75.48}, "sites": [["Sr", "2i", 0.0788, 0.4124, 0.3374], ["Sr", "2i", 0.2401, 0.2511, 0.9976], ["Sr", "2i", 0.4129, 0.7704, 0.3489], ["Si", "2i", 0.0444, 0.018, 0.7045], ["Si", "2i", 0.2692, 0.7698, 0.9787], ["Si", "2i", 0.3849, 0.6636, 0.7071], ["O", "2i", 0.032, 0.7413, 0.3943], ["O", "2i", 0.1336, 0.6035, 0.0555], ["O", "2i", 0.1364, 0.1009, 0.2611], ["O", "2i", 0.1372, 0.9938, 0.8621], ["O", "2i", 0.2342, 0.894, 0.6222], ["O", "2i", 0.2732, 0.4757, 0.7377], ["O", "2i", 0.3823, 0.8372, 0.0824], ["O", "2i", 0.4254, 0.3718, 0.4003], ["O", "2i", 0.4403, 0.6866, 0.8613]], "relaxed_in": "r²SCAN", "starting_structure": "a calculated one from the Materials Project"}, "values": {"bulk_modulus_GPa": 73.5, "shear_modulus_GPa": 36.0, "young_modulus_GPa": 92.9, "poisson_ratio": 0.29, "elastically_stable": true, "elastic_constants_GPa": {"C11": 130, "C12": 42.6, "C13": 42.4, "C22": 148, "C23": 36.8, "C33": 160, "C44": 22.5, "C55": 27.9, "C66": 42.9, "C14": -5.3, "C15": 6.6, "C16": -14.4, "C24": 0.8, "C25": 2.7, "C26": -10.3, "C34": -9.4, "C35": 11.6, "C36": -0.7, "C45": 4.3, "C46": -0.4, "C56": -8.4}, "density_g_per_cm3": 3.84, "hydrostatic_bulk_modulus_GPa": 71.2, "bulk_modulus_bounds_GPa": [71.2, 75.8], "shear_modulus_bounds_GPa": [32.3, 39.8], "universal_anisotropy_index": 1.2, "bulk_over_shear_modulus": 2.04, "young_moduli_along_x_y_z_GPa": [107, 129, 134], "linear_compressibilities_along_x_y_z_per_TPa": [5.46, 4.31, 4.26], "longitudinal_sound_speed_km_per_s": 5.63, "transverse_sound_speed_km_per_s": 3.06, "mean_sound_speed_km_per_s": 3.42, "debye_temperature_K": 421, "minimum_lattice_thermal_conductivity_W_per_m_K": 1.1}, "measured": ["Measured on SrSiO3 (Pm-3m): bulk modulus 211 GPa (diamond-anvil cell P-V data).", "Measured on SrSiO3 (monoclinic, C2/c): density 3.65 g/cm³.", "Measured on SrSiO3 (hexagonal Sr3Si3O9): density 3.65 g/cm³ (single crystal)."], "ground_state": {"method": "r²SCAN", "program": "dft", "energy_above_hull_meV_per_atom": 16, "magnetic_order": "none"}, "notes_on_the_results": {"notes": ["The remaining notes are on the crystal's structure and ground state.", "The crystal lies 16 meV per atom above another structure of this formula, a measured one (COD 2006166) in space group C2/c."]}, "run_times": {"this_property": ["r²SCAN relaxation in a fixed cell for the elastic constants, 13 runs (30 atoms, 60 k-points): from 49 s (7 steps) to 2.6 min (8 steps) on 16 vCPUs, summing to 22 min."]}}